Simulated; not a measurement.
{"film": "amorphous In–Ga–Zn oxide (In:Ga:Zn = 5:1:6)", "defect": "an oxygen vacancy", "method": "Plane-wave PAW DFT in VASP 6.6.1, with the potentials In_d, Ga_d_GW, Zn, O and H, at 450 eV, in a periodic amorphous cell of about 72 metal atoms, made self-consistent at the one k-point (¼, ¼, ¼). Each run begins with a rough one in PBEsol, which in a charged cell gives a BRMIX warning, as it starts from neutral atoms. Every run is a single point at a structure that r²SCAN relaxed in our DFT code, in a cell that a learned potential had quenched. A defect's structure is a minimum from a search about one site. It needn't be the lowest there, nor its charge the stable one. The cell has one defect for about 100 O, and a uniform background cancels any charge. Its O are matched to the perfect film's by the least movement, which also names any vacant site, and a distance from the defect is from the nearest of that site and its H. r²SCAN and LAK are meta-GGAs, and HSE06 is a screened hybrid. A shift is a core electron's binding energy, as XPS sees it, less its element's mean in the perfect cell. An initial-state shift has no hole, and is that of the depth of r²SCAN's 1s level, for the metals too. A shift with the hole comes from the cost in total energy of taking an electron from one atom's O 1s, In 3d, Ga 2p or Zn 2p shell and out of the cell, while the valence electrons relax, without spin, and the atoms and the other core electrons are held. That cost less the 1s level's depth is set against its mean over eight O, or two atoms of that metal, drawn at random from the perfect cell, and the difference is added to the initial-state shift. A defect's cell is aligned with the perfect one on the levels of the half of the atoms that lie furthest from the defect. The atoms described are any hydroxyl's O, the nearest metal to any H on metal and, where electrons are trapped, the nearby metal or pair of metals whose spheres gain most s electrons in r²SCAN. Beside an H, those must also match the metals that hold the electrons in our DFT code. If that leaves no O or no metal, the most changed one is added, which is that within 4 Å whose 1s level the defect moves most, up or down. In, Ga and Zn count as bonded to O within 2.65, 2.35 and 2.5 Å, and to H within 2.45, 2.2 and 2.25, and H to O within 1.3.", "film's_making": "The film is modelled by 7 cubic, periodic and stoichiometric cells of 162 atoms, with no surface and no hydrogen of their own. A learned potential cooled each from a melt, at 10 K/ps from 1,900 to 700 K, at no pressure. 1 more of this film's cells was dropped for beginning to crystallise. r²SCAN relaxed the cells to zero pressure, though a cube keeps a shear stress of about 1 GPa, and aged them: it put a vacancy (neutral, and +2) or a proton at each O, or a hydride beside each metal atom, relaxed, undid that and relaxed again, and kept any form that was over 0.04 eV lower with no O–O or metal–metal bond. A wider search can still find lower ones. A sputtered or ALD film isn't made so, and its structure may differ.", "known_errors": "An initial-state shift can have the wrong sign beside a defect: in our first 450 or so defects, r²SCAN's hole added 0.4 to 1.0 eV at a hydroxyl, and took 0.3 to 1.0 eV from a metal with trapped electrons, 0.2 ± 0.1 from a hydride's metal and 0.1 ± 0.2 from an O beside a vacancy. Beside a charged defect that was alone, with no free carriers, the shifts would be roughly 0.2 eV higher for each positive charge and lower for each negative one, which can be 100% of them, and that isn't added. The few drawn atoms leave the zero of the shifts with a hole unsure by about 0.04 eV, or 8% of a shift of 0.5 eV. In five defects' cells, a cutoff of 600 eV or four k-points moved r²SCAN's shifts by at most 0.01 eV, or 2% of their mean size. Between gases, such shifts were within about 5% of those of PySCF with all electrons, though each metal had only two or three gases. No larger cell was tried, and no second code has repeated a film.", "lab_check": "Against hydroxyls' measured O 1s shifts in eight crystalline hydroxides and oxyhydroxides, r²SCAN's were 14% (0.16 eV) off on average, mostly too small, which passes our bar of 25%. LAK's and HSE06's were 12% off. In amorphous InGaZnO₄, ZnGa₂O₄ and ZnAl₂O₄, seven separations of O 1s from a metal's line, less the same in that metal's own oxide, were 92% (0.23 eV) off in r²SCAN, which misses that bar, though the sources themselves scatter by 0.1 to 0.3 eV. The shifts of metal–metal bonds in GaSe and InSe had the right sign and were 33% too small, but are too few for a test. No shift at a vacancy or a hydride was checked.", "series": "XPS shifts: oxygen vacancies in amorphous In–Ga–Zn oxide (In:Ga:Zn = 5:1:6)", "cell": {"name": "cell 7, site 101", "atoms_with_no_defect": "In30 Ga6 Zn36 O90", "side_Å": 12.73, "film's_density_g/cm³": 6.14}, "charge": "0", "metals_about_the_vacant_site_in_the_perfect_film": "In2Zn2", "atoms_within_4_Å_of_the_defect_or_described_below,_by_their_numbers_in_this_cell,_xyz_in_Å": "the vacant site: 0.00 0.00 0.00; In 27: -1.31 -0.29 0.79; In 19: -0.12 -0.52 -1.83; Zn 45: 0.76 2.14 -0.58; O 152: 1.67 0.74 -1.62; O 141: 0.67 -0.80 2.50; Zn 71: 0.57 -2.53 0.82; O 91: 0.26 -2.57 -1.20; Zn 49: 2.83 -0.24 -0.36; O 149: -1.41 -2.47 0.85; O 103: 0.81 2.63 1.31; O 126: -1.01 2.86 -0.79; O 151: -3.22 0.59 0.20; O 72: -1.60 0.82 -2.75; O 153: 2.51 -2.04 0.59; O 140: -2.35 -1.55 -1.72; Zn 53: -2.52 1.73 -1.30; In 16: 1.32 1.30 2.84; O 92: 3.02 0.66 1.43; O 76: -2.16 -0.18 2.65; Zn 43: -1.63 -3.20 -0.94; Zn 44: -0.92 3.63 1.09", "about_this_form": ["In r²SCAN this form's highest filled level lies 0.3 to 0.7 eV under the conduction edge. "], "atoms": [{"line": "O 1s of atom 152", "is": "the most changed O within 4 Å", "neighbours_(and_how_many_O_each_metal_has)": "Zn at 1.96 Å (4 O), Zn at 1.98 Å (4 O), Zn at 2.03 Å (4 O), In at 2.20 Å (5 O)", "from_the_defect_Å": 2.44, "in_the_perfect_film": "Zn at 1.96 Å (4 O), Zn at 1.98 Å (4 O), Zn at 2.03 Å (5 O), In at 2.14 Å (5 O)", "moved_from_there_Å": 0.19, "initial-state_shift_in_r²SCAN_eV": 0.73, "of_which_the_change_from_the_perfect_film_eV": 0.3, "shift_with_the_hole_eV": {"r²SCAN": 0.56, "LAK": 0.53, "HSE06": 0.54}}, {"line": "In 3d of atom 27", "is": "a metal with a share of the trapped electrons", "neighbours": "O at 2.05, 2.18 and 2.18 Å; nearest metal In at 2.89 Å", "from_the_defect_Å": 1.56, "in_the_perfect_film": "O at 2.03, 2.03, 2.04, 2.07 and 2.52 Å; nearest metal Zn at 2.92 Å", "moved_from_there_Å": 0.58, "s_electrons_gained_in_r²SCAN": 0.14, "initial-state_shift_in_r²SCAN_eV": 0.05, "of_which_the_change_from_the_perfect_film_eV": 0.35, "shift_with_the_hole_eV": {"r²SCAN": -0.63, "LAK": -0.67, "HSE06": -0.7}}, {"line": "In 3d of atom 19", "is": "a metal with a share of the trapped electrons", "neighbours": "O at 2.18, 2.18, 2.20, 2.20 and 2.47 Å; nearest metal In at 2.89 Å", "from_the_defect_Å": 1.91, "in_the_perfect_film": "O at 2.09, 2.10, 2.14, 2.14 and 2.26 Å; nearest metal Zn at 2.94 Å", "moved_from_there_Å": 0.33, "s_electrons_gained_in_r²SCAN": 0.05, "initial-state_shift_in_r²SCAN_eV": 0.38, "of_which_the_change_from_the_perfect_film_eV": 0.21, "shift_with_the_hole_eV": {"r²SCAN": -0.11, "LAK": -0.15, "HSE06": -0.16}}], "other_atoms_within_4_Å": {"columns": "the atom (and its neighbours), its distance from the defect in Å, its initial-state shift in r²SCAN, and the change in that from the perfect film, in eV", "rows": ["Zn 45 (4 O, was 5 O) 2.35 0.09 0.47", "O 141 (In3Zn) 2.71 -0.32 0.13", "Zn 71 (5 O, was 6 O) 2.72 0.02 0.27", "O 91 (InGaZn2) 2.85 -0.10 0.06", "Zn 49 (4 O) 2.86 0.28 0.05", "O 149 (InZn3) 2.96 -0.20 -0.19", "O 103 (InZn3) 3.04 -0.11 0.14", "O 126 (Zn4) 3.13 -0.25 0.13", "O 151 (In2Zn2) 3.28 -0.22 -0.30", "O 72 (In2GaZn) 3.28 -0.06 -0.17", "O 153 (In2Zn2) 3.29 0.30 0.13", "O 140 (In2Zn2) 3.30 -0.17 -0.19", "Zn 53 (4 O) 3.32 -0.20 -0.17", "In 16 (6 O) 3.39 -0.26 -0.05", "O 92 (In2Zn2) 3.41 -0.09 -0.05", "O 76 (In3Zn) 3.43 -0.19 -0.16", "Zn 43 (4 O) 3.72 0.01 -0.08", "Zn 44 (5 O) 3.90 -0.60 0.09"]}, "initial-state_shifts_in_r²SCAN_of_the_cell's_89_O": {"mean_change_from_the_perfect_film_of_the_12_within_4_Å_eV": -0.01, "greatest_eV": {"here": 0.73, "at_the_same_sites_in_the_perfect_film": 0.75}, "number_over_+0.8_eV": {"here": 0, "at_the_same_sites_in_the_perfect_film": 0}}, "mean_seconds_for_one_hole_on_16_vCPUs,_with_the_last_two_starting_from_r²SCAN's_orbitals": {"the start in PBEsol": 264, "r²SCAN": 450, "LAK": 539, "HSE06": 3086}, "run_times": ["r²SCAN ground state, with core levels and field gradients, in VASP, 2 runs (161 to 162 atoms): 428 to 623 s each on 16 vCPUs (AMD EPYC, Intel Xeon).", "single points with a core hole in r²SCAN, then LAK, then HSE06, in VASP, 3 runs (161 atoms): 3,457 to 4,990 s each on 16 vCPUs (AMD EPYC).", "LAK ground state, with core levels and field gradients, in VASP (161 atoms): 894 s on 16 vCPUs (AMD EPYC).", "HSE06 ground state, with core levels and field gradients, in VASP (161 atoms): 3,708 s on 16 vCPUs (AMD EPYC)."]}